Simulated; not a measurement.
{"formula": "Cs2NaErCl6", "space_group": "Fm-3m", "property": "point defect", "of": {"defect": "Cl vacancy"}, "method": {"name": "r²SCAN+rVV10 supercell at one k-point, searched from several starting structures in PBEsol, corrected for its size, and set against HSE06's band edges", "program": "VASP 6.6.1, with our DFT code for the band edges and the permittivity, and pydefect 0.10.1 for the correction", "known_error": "Seven anion vacancies' levels were 0.6 eV from measured ones on average; formation energies were 0.5 eV off for Schottky and Frenkel pairs, nearly all in halides, and a like calculation of neutral oxygen vacancies was 0.8 eV off."}, "notes": ["Charges from +1 to −1 were calculated, in a supercell of 50 atoms whose images lie 10.6 Å apart. There, at one mean-value k-point, away from Γ, VASP relaxed eight defect structures with PBEsol, and then, with r²SCAN+rVV10, the best at each charge that the defect held. A relaxation stops, often at its first step in the second functional, once it is predicted to gain under 4 meV more in the first or 8 meV in the second, and that gain is counted. One that runs out of steps may have up to 50 meV left. The size correction (after Kumagai and Oba) uses a static permittivity of 7.1.", "The remaining notes are on the crystal's structure and ground state.", "Er is calculated as trivalent, with its 4f electrons held in the core, so their moment and levels are left out. Its PAW file is pslibrary's, regenerated with an added f projector that was set by agreement with VASP.", "The gap in r²SCAN+rVV10 is usually too narrow, but the 4f levels that are left out, above all Pr's and Tb's, can really lie inside a wide gap, and make the real one narrower still."], "caution": "Some of these results are doubtful; see the notes after them.", "structure": {"cell": {"a": 10.59}, "sites": [["Cs", "8c", 0.25, 0.25, 0.25], ["Na", "4a", 0, 0, 0], ["Er", "4b", 0.5, 0.5, 0.5], ["Cl", "24e", 0.2555, 0, 0]], "relaxed_in": "r²SCAN+rVV10", "starting_structure": "a calculated one from the Materials Project"}, "values": {"host_band_gap_eV": 6.71, "stable_charges": [1, 0, -1], "transition_levels": [{"charges": "+1/0", "above_valence_band_eV": 4.92, "below_conduction_band_eV": 1.79}, {"charges": "0/-1", "above_valence_band_eV": 6.02, "below_conduction_band_eV": 0.69}], "formation_energy_with_fermi_level_at_valence_band_top_eV": {"+1": -3.87, "0": 1.05, "-1": 7.08}, "formation_energy_with_fermi_level_in_mid_gap_eV": -0.52, "growth_for_these_energies": {"favours_the_defect": "most", "chemical_potentials_from_elements_at_0_K_eV": {"Cl": -3.94}, "in_equilibrium_with": ["elemental Er", "solid NaCl from the Materials Project", "solid CsCl from the Materials Project"]}, "opposite_growth": {"chemical_potentials_from_elements_at_0_K_eV": {"Cl": -1.2}, "in_equilibrium_with": ["Cl₂ gas at 1000 K and 1 bar"], "adds_to_formation_energy_eV": 2.74}, "unpaired_electrons": {"+1": 0, "0": 1, "-1": 0}, "capture_of_a_carrier": {"charge_before": 0, "captures": "hole", "zero_phonon_line_eV": 4.93, "relaxation_energy_eV": 1.14, "mean_phonon_energy_meV": 19, "huang_rhys_factor": 59.6, "classical_barrier_to_nonradiative_capture_eV": 3.15, "emission_peak_if_radiative_eV": 3.79, "emission_width_at_300_K_eV": 0.58}}, "ground_state": {"method": "r²SCAN+rVV10", "program": "our DFT code", "energy_above_hull_meV_per_atom": 0, "magnetic_order_without_4f_moments": "none"}, "notes_on_the_results": {"notes": ["Aligned by the mean electrostatic potential, HSE06's valence-band top lies 0.56 eV below r²SCAN+rVV10's, and its conduction-band bottom 0.31 eV above r²SCAN+rVV10's, whose gap is 5.85 eV with the supercell's settings. The 4f electrons of Er are held in the core, so any band edge, level or trapping that they would bring is left out. Unless it is said below, a deep level stays put while those edges move, so its depth changes by that edge's shift.", "At a charge of +1, its nearest Er (at first 2.59 Å away) moves about 0.2 Å outwards, and its nearest Na (at first 2.71 Å away) moves about 0.1 Å outwards. At a charge of 0, with one unpaired electron and 72% of the atoms' spin on one Er, its nearest Er (at first 2.59 Å away) moves about 0.15 Å inwards, and its nearest Na (at first 2.71 Å away) moves about 0.3 Å inwards. At a charge of −1, one Na atom nearby moves 1.2 Å towards the site, and then has 4 Cl at 2.95 Å.", "At a charge of 0 the defect can capture a hole from the valence-band top, which frees 4.93 eV. The atoms then move, by 6.5 amu^½ Å in mass-weighted distance, and give 1.14 eV to phonons, so the emission peaks at 3.79 eV. Of that relaxation, 0.40 eV is the correction for the cell's size, mostly for the ions' polarisation beyond it. The motion and its forces are only those within the cell. By the forces that set off that motion, the phonons' mean energy is 19 meV, and so the Huang–Rhys factor is 60. That makes the band 0.35 eV wide at half its height in the cold, and 0.58 eV at 300 K. The two states' parabolas cross 3.1 eV up, which is the classical barrier to capture without light. Any error in HSE06's gap passes into these energies. Stiff modes rule the phonons' mean energy, so the Huang–Rhys factor is a lower bound. The hole is taken from its band's edge, though by this method it first traps itself in this crystal, by 0.93 eV, which would lower the zero-phonon line by as much. In our tests in GaN, this method's emission peaks were 0.15 to 0.9 eV too low.", "Cl₂ is taken as no richer than at 1000 K and 1 bar, and all else is at 0 K. With the Fermi level less than 3.87 eV above the valence-band top its energy is below zero, so it would form until it had pushed the Fermi level back.", "Only the nearest neighbours are listed, so longer bonds may be left out. HSE06 often makes so wide a gap too narrow, by a few tenths of an eV or, in the widest, by over 2 eV, so levels may lie further from one edge or both than is given, and one just inside the true gap may be missed. The edges' error also passes into the formation energies of charged states, and of those with a shallow or localised carrier."]}, "run_times": {"this_property": ["Our DFT code, r²SCAN single point, 2 runs (10 atoms): 7 s (3×3×3 k-mesh) and 7 s (5×5×5 k-mesh) on 4 vCPUs (AMD EPYC).", "Our DFT code, r²SCAN single point with band energies, 3 runs (10 atoms): from 7 s (3×3×3 k-mesh, bands at 2 k-points) to 10 s (3×3×3 k-mesh, bands at 20 k-points) on 4 vCPUs (AMD EPYC), summing to 26 s.", "Our DFT code, HSE06 single point (10 atoms, 16 k-points): 16 s on 16 vCPUs (AMD EPYC).", "Our DFT code, r²SCAN DFPT Γ-point phonons, permittivity and Born charges with their ground state (10 atoms, 3×3×3 k-mesh, 4×4×4 k-mesh for the field's response in a reduced basis, 10×10×10 k-mesh for the sum of the electric susceptibility): 4.0 min on 4 vCPUs (AMD EPYC).", "pydefect, finite-size charge corrections, 9 runs: 2 s each on 4 vCPUs (AMD EPYC), summing to 18 s.", "Its runs, timed or not, include those on the perfect crystal, and any on an element, but not those behind its hull of competing phases."]}}